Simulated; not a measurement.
{"formula": "BiSnBS4", "space_group": "P2_1", "property": "point defect", "of": {"defect": "In on Sn's site"}, "method": {"name": "DD-RSH-CAM supercell at one k-point, with the atoms held where r²SCAN+rVV10 left them after a search in PBEsol, and corrected for its size", "program": "VASP 6.6.1, with our DFT code for the band gap and the permittivities, and pydefect 0.10.1 for the correction", "known_error": "Seventeen donors' levels were 0.19 eV from measured ones on average, but the six deeper than 0.1 eV were 0.4 off and the worst 1.7."}, "notes": ["Charges from +1 to −1 were calculated, in a supercell of 56 atoms whose images lie 11.2 Å apart. There, at one mean-value k-point, away from Γ, VASP relaxed ten defect structures with PBEsol, and then, with r²SCAN+rVV10, the best at each charge that the defect held. A relaxation stops, often at its first step in the second functional, once it is predicted to gain under 4 meV more in the first or 8 meV in the second, and that gain is counted. One that runs out of steps may have up to 50 meV left. The size correction (after Kumagai and Oba) uses a static permittivity of 11 to 56 by axis.", "VASP then ran DD-RSH-CAM on four of the defect's structures and on the perfect cell, with the atoms held. Those are the states that were stable in r²SCAN or might become so, and the hybrid hasn't tested any other charge. The valence-band top is the perfect cell's highest level, moved by r²SCAN's step from its k-point to the true top, and the gap of 2.2 eV is DD-RSH-CAM's by our DFT code. These values leave out spin–orbit coupling, which narrows the ground state's gap by 0.18 eV. DD-RSH-CAM's share of exact exchange falls from 100% at short range to 13% at long range, which is the inverse of the crystal's electronic permittivity, and is half way between at 0.4 Å.", "Only the nearest neighbours are listed, so longer bonds may be left out.", "The remaining notes are on the crystal's structure and ground state.", "Without spin–orbit coupling, the gap in r²SCAN+rVV10 of a compound of Pb, Bi or Po can be far wider than the real one, as it is in PbTe and Bi₂Te₃.", "With spin–orbit coupling a gap in r²SCAN+rVV10 is usually too narrow, so it needn't be nearer the real one than the gap without."], "caution": "Some of these results are doubtful; see the notes after them.", "values": {"host_band_gap_eV": 2.23, "stable_charges": [1, -1], "further_charges_may_be_stable": true, "transition_levels": [{"charges": "+1/-1", "above_valence_band_eV": 1.12, "below_conduction_band_eV": 1.11}]}, "structure": {"cell": {"a": 5.979, "b": 6.267, "c": 9.124, "beta": 107.63}, "sites": [["Bi", "2a", 0.1919, 0, 0.355], ["Sn", "2a", 0.2301, 0.0724, 0.9426], ["B", "2a", 0.3468, 0.4963, 0.3032], ["S", "2a", 0.0651, 0.4929, 0.3398], ["S", "2a", 0.0967, 0.4801, 0.9218], ["S", "2a", 0.4931, 0.251, 0.2826], ["S", "2a", 0.5035, 0.7403, 0.2988]], "relaxed_in": "r²SCAN+rVV10", "starting_structure": "a guess, made by putting other elements into another crystal's structure, and relaxing or resizing it with learned potentials"}, "ground_state": {"method": "r²SCAN+rVV10", "program": "our DFT code", "energy_above_hull_meV_per_atom": 0, "magnetic_order": "none"}, "notes_on_the_results": {"notes": ["As the Fermi level rises through the gap, the defect's charge goes from +1 to −1. (+1/−1) lies 1.12 eV above the valence-band top and 1.11 eV below the conduction-band bottom. It takes more than one electron at once, but there the charge 0 lies 0.09 eV higher, so near that a negative U isn't shown.", "Counting from the valence-band top, the study from r²SCAN+rVV10's energies, in HSE06's gap of 2.1 eV, has (+1/−1) at 0.96 eV. That puts (+1/−1) 1.09 eV below HSE06's conduction-band bottom.", "At a charge of −1, it has 6 S at 2.87 to 3.36 Å, where Sn had 5 S at 2.67 to 3.26 Å, and lies 0.3 Å off the site. At a charge of +1, it has 5 S at 2.53 to 2.84 Å, where Sn had 4 S at 2.67 to 3.22 Å, and lies 0.6 Å off the site, and one S atom has moved 0.9 Å towards the defect's site.", "At a charge of +1 at least one starting structure didn't settle, or rearranged the whole cell, and is left out."]}, "run_times": {"this_property": ["Our DFT code, r²SCAN DFPT permittivity and Born charges with their ground state (14 atoms, 60 k-points, further k-points of its own for the field's response): 46 s on 16 vCPUs (AMD EPYC).", "Our DFT code, RPA@r²SCAN dielectric matrix at one q-point with its ground state (14 atoms, 2 k-points, 1,359 empty bands, 150 eV screening cutoff): 47 s on 16 vCPUs (Intel Xeon).", "Our DFT code, DD-RSH-CAM single point (14 atoms, 30 k-points): 75 s on 16 vCPUs (AMD EPYC).", "Our DFT code, DD-RSH-CAM's screened stand-in single point with band energies (14 atoms, 30 k-points, bands at 5 k-points): 1.8 min on 16 vCPUs (AMD EPYC).", "Our DFT code, r²SCAN single point, 2 runs (14 atoms): 10 s (30 k-points) and 26 s (120 k-points) on 4 vCPUs (AMD EPYC).", "Our DFT code, r²SCAN single point with band energies (14 atoms, 30 k-points, bands at 100 k-points): 16 s on 16 vCPUs (AMD EPYC).", "Our DFT code, r²SCAN single point with band energies, 2 runs (14 atoms, 30 k-points): 22 s (bands at 35 k-points) and 26 s (bands at 40 k-points) on 4 vCPUs (AMD EPYC).", "Our DFT code, HSE06 single point with band energies (14 atoms, 30 k-points, bands at 5 k-points): 88 s on 16 vCPUs (AMD EPYC).", "Our DFT code, r²SCAN single point with band energies (14 atoms, 60 k-points, bands at 4 k-points): 20 s on 4 vCPUs (AMD EPYC).", "Our DFT code, r²SCAN DFPT Γ-point phonons, permittivity and Born charges with their ground state (14 atoms, 60 k-points, further k-points of its own for the field's response): 61 s on 16 vCPUs (AMD EPYC).", "Our DFT code, r²SCAN DFPT Γ-point phonons with their ground state (14 atoms, 200 k-points): 87 s on 16 vCPUs (AMD EPYC).", "pydefect, finite-size charge corrections, 17 runs: 2 to 4 s each on 4 vCPUs (AMD EPYC), summing to 40 s.", "Its runs, timed or not, include those on the perfect crystal, and the semilocal search for the defect's structures."]}}